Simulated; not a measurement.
{"material": "amorphous SiO₂/largely crystalline HfO₂ with an oxide layer of 50% Cs and 50% Hg", "family": "dipole layers between amorphous silica and largely crystalline hafnia", "design": {"dopant": "Hg", "codopant": "Cs", "share": 50}, "added_cations_1e14_per_cm2": {"Cs": 3.63, "Hg": 3.63}, "method": "Learned potentials made this structure. NEP89 quenched the two films, and PET-MAD relaxed them, and then, with every mass set to 25 u, melted the middle of the stack at 5000 K, held it at 3200 K for 4.5 ps, cooled it to 1400 K in 9 ps and then to 100 K, and relaxed it. r²SCAN at 500 eV (PAW, Γ point, dipole correction) then relaxed it for up to 12 steps, towards 0.12 eV/Å. Atoms tagged 0 stayed where the potentials put them, and those tagged 2 moved as one body. The undoped stacks' and crystalline oxides' values were calculated beforehand in the DFT code, with the same PAW files. A threshold shift is the vacuum step of a blank, which is the same stack with a layer of HfO₂, less this stack's.", "check_against_measurements": "This method missed its check: for six elements, differences between mean shifts were 0.32 V off, where 0.25 was allowed and predicting no change gives 0.44. That supports a large change's direction, and not its size. The other quantities are unchecked. No measured shift was compared for Cs. No measured shift was compared for Hg.", "limits": "There is no silicon channel, gate metal or fixed charge, and the layer was put at the interface by hand. The potentials have no explicit long-range electrostatics. PET-MAD's energies favour large dipoles more than r²SCAN's do, so it probably exaggerates differences between layers. The slab's free faces can set its gap. The melt's height is fixed by an assumed volume for each oxide, which the added thickness mostly repeats.", "note": "This is one small glass. Its step scatters from glass to glass by 0.6 to 1.2 V, depending on the layer, so only the mean of many is a prediction. A state's shares are as the DFT code divides it among the atoms, and another division would give other shares.", "zero_of_the_shifts": "The blank only adds HfO₂ to HfO₂, which should shift nothing, yet its vacuum step lies 0.26 ± 0.05 V from that of the stack with no layer, for an unknown cause. So the zero of these shifts is unsure by about that much, and those from the blank were mostly more negative than the measured ones.", "threshold_shift_of_all_cells_V": {"mean": -1.656, "standard_error": 0.107, "cells": 99, "mean_from_the_stack_with_no_layer": -1.392}, "left_out_of_the_mean_because": "the gap was under 0.2 eV", "r2SCAN": {"vacuum_step_hafnia_less_silica_eV": 0.153, "slab_gap_eV": 0.013, "highest_filled_state_shares": {"O": 0.92, "Si": 0.01, "Hf": 0.03, "Cs": 0.02, "Hg": 0.02}, "lowest_empty_state_shares": {"O": 0.94, "Si": 0.0, "Hf": 0.03, "Cs": 0.01, "Hg": 0.01}, "threshold_shift_V": -1.448, "largest_force_left_eV_per_angstrom": 0.061, "dopants": {"Cs": {"effective_coordination_number": 5.32, "oxygen_bond_angstrom": 3.012, "share_of_its_oxygens_on_Si": 0.5, "share_of_its_oxygens_on_Hf": 0.6}, "Hg": {"effective_coordination_number": 1.8, "oxygen_bond_angstrom": 2.026, "share_of_its_oxygens_on_Si": 0.57, "share_of_its_oxygens_on_Hf": 0.43}}, "Si_O_Si_bridges": 42, "oxygens_on_one_Si": 10, "O_O_bonds": 0}, "structure_from_the_learned_potentials": {"cell_angstrom": [10.5, 10.5, 30.0], "elements": "O O Si O O O O Si O O O Si O O O Si O Si Si O O O O O O O Si O Si Si O O O Si O O Si O Si O Si O O O O Si O O Si O Si O O O O Si O O Si O O Si Si O O Si Si O Si Si O O O O Hf O O O O O O O O O Hf Hf O Hf Hf O O Hf O Hf O O O Hf O Hf Hf O O O O O O Hf Hf O O O Hf Hf O O Hf O Hf O O Hf O O O Hf O O O O Hf Hf O Hf O O O Hf O O O O Hf Hf Cs Hg Hg O O O Cs Cs O Hg O Cs O Hg", "tags": "10001001100001100100101100100110101011111001100111110011100001001111001122121112221222121112211211212121222122111212121122221221111222112111212111111111111111", "positions_angstrom": [[6.212, 8.913, 10.197], [10.329, 9.98, 5.621], [3.38, 1.358, 6.324], [6.757, 5.049, 8.518], [0.432, 9.873, 10.328], [6.169, 8.656, 5.82], [4.841, 9.188, 8.003], [2.98, 8.979, 11.602], [6.556, 7.378, 12.418], [3.032, 5.545, 5.395], [8.821, 7.913, 5.697], [7.364, 7.682, 6.364], [7.902, 3.769, 6.549], [8.107, 7.09, 10.413], [3.099, 2.0, 10.569], [0.332, 0.782, 6.439], [10.494, 8.426, 7.729], [4.134, 2.057, 9.363], [10.331, 9.633, 8.818], [9.469, 2.91, 8.545], [6.371, 10.146, 12.72], [4.723, 3.605, 9.145], [6.403, 5.085, 11.056], [5.232, 0.838, 9.638], [10.488, 4.592, 6.841], [1.016, 7.548, 5.43], [8.792, 2.703, 10.08], [3.54, 8.05, 6.058], [9.413, 3.357, 6.984], [5.906, 8.813, 12.132], [8.524, 4.12, 14.809], [0.295, 0.471, 8.042], [9.114, 1.248, 10.733], [10.304, 8.426, 6.099], [4.345, 8.4, 12.275], [1.853, 0.997, 6.003], [9.948, 9.91, 14.512], [9.981, 0.853, 15.277], [2.535, 1.53, 12.086], [8.487, 5.828, 12.772], [10.344, 0.451, 11.483], [9.912, 2.078, 6.117], [6.963, 6.157, 6.06], [7.16, 2.829, 9.918], [9.324, 3.901, 11.004], [3.625, 4.202, 6.162], [1.872, 6.428, 7.561], [0.716, 8.97, 14.931], [7.68, 8.32, 9.465], [3.502, 9.31, 10.08], [6.213, 4.134, 9.727], [9.93, 10.151, 12.852], [3.558, 1.579, 7.931], [3.666, 2.724, 5.472], [3.184, 2.305, 13.259], [4.903, 9.774, 9.474], [1.882, 7.818, 11.596], [4.324, 0.111, 5.857], [2.386, 6.914, 6.077], [5.187, 4.408, 6.529], [7.48, 7.823, 7.963], [8.308, 8.036, 16.206], [4.714, 9.126, 6.402], [2.556, 3.998, 7.385], [8.561, 9.19, 15.039], [8.82, 5.591, 14.402], [7.423, 6.245, 11.666], [0.906, 1.619, 11.819], [6.7, 4.818, 6.906], [1.29, 4.928, 7.797], [2.582, 6.272, 15.997], [8.735, 9.506, 9.27], [6.392, 5.813, 24.54], [1.142, 8.567, 22.78], [1.321, 7.683, 16.541], [1.134, 5.839, 22.588], [9.943, 4.719, 20.98], [6.422, 1.989, 20.509], [8.217, 9.73, 19.011], [4.646, 8.569, 22.768], [4.645, 0.594, 22.583], [6.393, 0.563, 24.536], [9.708, 7.061, 20.168], [2.89, 5.814, 24.534], [9.895, 9.687, 23.077], [8.141, 1.85, 24.173], [4.622, 7.51, 18.851], [8.141, 7.098, 24.17], [1.077, 0.969, 20.399], [1.215, 7.474, 18.627], [5.601, 3.708, 16.846], [4.642, 1.851, 24.166], [4.641, 3.317, 22.777], [4.638, 0.855, 20.443], [6.665, 7.153, 20.27], [9.892, 8.251, 24.605], [10.401, 6.107, 14.598], [8.161, 5.651, 20.448], [6.39, 8.254, 24.592], [6.302, 8.741, 19.072], [4.642, 7.104, 24.161], [1.612, 4.867, 18.862], [6.39, 3.004, 24.601], [4.686, 10.01, 18.874], [1.138, 3.314, 22.777], [9.889, 5.81, 24.54], [8.148, 8.564, 22.779], [8.1, 0.825, 20.378], [9.888, 4.433, 23.07], [9.889, 3.002, 24.598], [2.844, 7.204, 20.599], [2.681, 8.928, 17.061], [1.14, 5.988, 20.357], [2.889, 4.435, 23.07], [6.339, 4.686, 20.977], [2.896, 8.253, 24.591], [2.942, 8.727, 19.158], [9.896, 0.561, 24.549], [2.89, 3.384, 19.474], [7.031, 8.334, 17.15], [2.89, 3.003, 24.597], [2.895, 9.686, 23.066], [8.148, 0.588, 22.592], [4.643, 5.838, 22.584], [9.91, 9.832, 20.975], [1.14, 1.85, 24.169], [2.897, 0.562, 24.534], [2.879, 4.721, 21.04], [6.347, 9.909, 20.886], [4.444, 2.182, 18.886], [4.696, 6.129, 20.433], [6.392, 4.435, 23.071], [8.139, 3.31, 22.777], [1.139, 7.1, 24.169], [9.767, 1.832, 20.414], [2.883, 1.979, 20.947], [8.14, 5.838, 22.588], [10.0, 8.76, 19.218], [9.675, 8.01, 17.134], [2.965, 9.935, 20.866], [1.138, 0.592, 22.588], [1.1, 9.977, 19.007], [6.399, 9.686, 23.066], [6.219, 3.39, 18.803], [6.346, 2.52, 13.707], [4.114, 5.008, 16.501], [8.653, 1.199, 16.771], [1.478, 2.148, 18.801], [2.658, 10.384, 12.296], [7.578, 1.768, 18.34], [2.533, 1.267, 16.094], [10.102, 4.071, 17.221], [4.564, 4.727, 19.064], [0.894, 6.997, 13.117], [7.78, 4.688, 18.792], [4.86, 8.41, 15.314], [8.008, 6.682, 15.354], [0.491, 4.64, 9.992]]}, "structure_after_r2SCAN": {"cell_angstrom": [10.5, 10.5, 30.0], "elements": "O O Si O O O O Si O O O Si O O O Si O Si Si O O O O O O O Si O Si Si O O O Si O O Si O Si O Si O O O O Si O O Si O Si O O O O Si O O Si O O Si Si O O Si Si O Si Si O O O O Hf O O O O O O O O O Hf Hf O Hf Hf O O Hf O Hf O O O Hf O Hf Hf O O O O O O Hf Hf O O O Hf Hf O O Hf O Hf O O Hf O O O Hf O O O O Hf Hf O Hf O O O Hf O O O O Hf Hf Cs Hg Hg O O O Cs Cs O Hg O Cs O Hg", "tags": "10001001100001100100101100100110101011111001100111110011100001001111001122121112221222121112211211212121222122111212121122221221111222112111212111111111111111", "positions_angstrom": [[6.215, 8.911, 10.181], [10.329, 9.98, 5.621], [3.38, 1.358, 6.324], [6.757, 5.049, 8.518], [0.488, 9.858, 10.286], [6.169, 8.656, 5.82], [4.841, 9.188, 8.003], [2.986, 8.951, 11.546], [6.612, 7.402, 12.4], [3.032, 5.545, 5.395], [8.821, 7.913, 5.697], [7.364, 7.682, 6.364], [7.902, 3.769, 6.549], [8.112, 7.073, 10.364], [3.094, 1.956, 10.538], [0.332, 0.782, 6.439], [10.494, 8.426, 7.729], [4.146, 2.053, 9.351], [10.331, 9.633, 8.818], [9.469, 2.91, 8.545], [6.286, 10.16, 12.65], [4.723, 3.605, 9.145], [6.378, 5.102, 11.042], [5.266, 0.854, 9.61], [10.488, 4.592, 6.841], [1.016, 7.548, 5.43], [8.795, 2.71, 10.068], [3.54, 8.05, 6.058], [9.413, 3.357, 6.984], [5.907, 8.8, 12.056], [8.554, 3.978, 14.562], [0.295, 0.471, 8.042], [9.125, 1.236, 10.649], [10.304, 8.426, 6.099], [4.357, 8.329, 12.167], [1.853, 0.997, 6.003], [9.851, 9.772, 14.275], [9.885, 0.691, 15.066], [2.53, 1.483, 12.039], [8.537, 5.811, 12.656], [10.338, 0.432, 11.394], [9.912, 2.078, 6.117], [6.963, 6.157, 6.06], [7.163, 2.843, 9.921], [9.34, 3.874, 11.013], [3.625, 4.202, 6.162], [1.872, 6.428, 7.561], [0.636, 8.843, 14.643], [7.687, 8.323, 9.452], [3.496, 9.369, 10.049], [6.209, 4.137, 9.721], [9.831, 10.056, 12.656], [3.558, 1.579, 7.931], [3.666, 2.724, 5.472], [3.176, 2.304, 13.192], [4.912, 9.793, 9.458], [1.901, 7.78, 11.489], [4.324, 0.111, 5.857], [2.386, 6.914, 6.077], [5.187, 4.408, 6.529], [7.48, 7.823, 7.963], [8.265, 7.93, 15.941], [4.714, 9.126, 6.402], [2.556, 3.998, 7.385], [8.47, 9.005, 14.711], [8.87, 5.485, 14.239], [7.423, 6.252, 11.617], [0.904, 1.57, 11.804], [6.7, 4.818, 6.906], [1.29, 4.928, 7.797], [2.626, 6.326, 15.582], [8.742, 9.507, 9.28], [6.351, 6.014, 24.102], [1.101, 8.768, 22.341], [1.284, 7.636, 16.226], [1.093, 6.04, 22.15], [9.908, 4.896, 20.5], [6.369, 2.188, 20.138], [8.17, 9.899, 18.57], [4.605, 8.77, 22.329], [4.604, 0.795, 22.144], [6.352, 0.764, 24.097], [9.665, 7.295, 19.871], [2.849, 6.015, 24.096], [9.854, 9.888, 22.639], [8.1, 2.051, 23.734], [4.578, 7.674, 18.45], [8.1, 7.3, 23.731], [1.076, 1.105, 19.989], [1.162, 7.607, 18.315], [5.635, 3.829, 16.455], [4.601, 2.052, 23.728], [4.6, 3.518, 22.339], [4.604, 1.033, 20.011], [6.608, 7.346, 19.908], [9.851, 8.452, 24.166], [10.445, 5.983, 14.463], [8.108, 5.889, 20.03], [6.349, 8.455, 24.153], [6.254, 8.892, 18.686], [4.601, 7.305, 23.723], [1.56, 5.042, 18.416], [6.349, 3.205, 24.163], [4.642, 10.169, 18.454], [1.097, 3.516, 22.338], [9.848, 6.011, 24.102], [8.107, 8.765, 22.341], [8.03, 0.991, 19.954], [9.846, 4.634, 22.631], [9.848, 3.203, 24.159], [2.814, 7.397, 20.214], [2.596, 8.949, 16.686], [1.105, 6.176, 19.956], [2.848, 4.636, 22.631], [6.295, 4.846, 20.497], [2.854, 8.454, 24.152], [2.901, 8.882, 18.764], [9.854, 0.762, 24.11], [2.878, 3.592, 19.033], [6.993, 8.287, 16.855], [2.849, 3.204, 24.158], [2.854, 9.887, 22.627], [8.107, 0.789, 22.153], [4.602, 6.04, 22.146], [9.86, 10.077, 20.526], [1.099, 2.051, 23.73], [2.856, 0.763, 24.095], [2.842, 4.916, 20.587], [6.328, 10.12, 20.443], [4.424, 2.373, 18.447], [4.638, 6.31, 20.015], [6.351, 4.636, 22.633], [8.098, 3.511, 22.339], [1.098, 7.302, 23.73], [9.756, 1.998, 19.972], [2.856, 2.183, 20.493], [8.098, 6.039, 22.149], [9.955, 8.927, 18.801], [9.635, 7.996, 16.845], [2.892, 10.155, 20.426], [1.097, 0.793, 22.149], [1.053, 10.137, 18.565], [6.358, 9.887, 22.628], [6.213, 3.612, 18.531], [6.237, 2.5, 13.523], [4.154, 5.099, 16.04], [8.544, 1.206, 16.456], [1.451, 2.311, 18.378], [2.682, 10.342, 12.295], [7.525, 1.952, 17.997], [2.399, 1.263, 15.797], [10.024, 3.98, 17.002], [4.522, 4.918, 18.61], [0.953, 6.855, 12.966], [7.75, 4.915, 18.362], [4.82, 8.638, 15.115], [8.024, 6.489, 15.232], [0.477, 4.652, 9.982]]}, "run_times": ["melt and quench of 2 cells with the learned potential PET-MAD, 64 runs (158 atoms): 2,548 to 8,130 s each on 4 vCPUs (AMD EPYC, Intel Xeon).", "r²SCAN relaxation, 119 runs (158 atoms): 164 to 1,508 s each on 16 vCPUs (AMD EPYC, Intel Xeon).", "HSE06 single point, 3 runs (158 atoms): 474 to 675 s each on 16 vCPUs (AMD EPYC)."]}